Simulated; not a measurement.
{"step": "SiH3N(CH3)2* → SiH2N(CH3)2* + H*", "face": "W(110)", "about": "Part of a network of reactions for the thermal atomic layer deposition of W on itself. The slab was cut from the crystal at rev-vdW-DF2's lattice (a = 3.172 Å), and is 6.7 Å thick, with its lowest 50% of atoms held. In rev-vdW-DF2's tests of this slab with Cl, CO and an adatom, a finer k-mesh than the energies' moved an energy of adsorption by up to 0.04 eV (2.1%), a wider cell (where the site was the same) by 0.010 eV (0.5%), and more held layers by 0.02 eV (0.8%), where the percentages are of those energies' mean size.", "method": "Plane-wave PAW DFT in our DFT code. rev-vdW-DF2 made the structures and vibrations, from starts that learned potentials proposed, and r²SCAN+rVV10, optB88-vdW and RPBE are single points on those structures. optB88-vdW is close kin to rev-vdW-DF2, so their agreement shows little, and RPBE has no dispersion, so it binds large fragments too weakly. A star marks what is adsorbed. Each fragment is alone in its cell on a clean face, where a film that grows is crowded and rough. Energies are electronic, with no zero-point energy unless they say so. The slab is W64, with its lowest 32 atoms held, in a cell of 1.14 nm² by 25 Å, with a dipole correction. Its k-mesh is 3×3 for structures and 3×3 for energies, which are extrapolated from a Gaussian smearing of 0.2 eV. Each energy had a search for lower electronic states. rev-vdW-DF2's also tested for a magnet, and the other methods have spin only where it found one. Wavenumbers are with the slab held still, so by the reduced mass the stretch of a bond to one of its atoms is too low, by up to about half where that atom is much the lighter. Reactants and products are each at their lowest found, and apart, from runs that aren't among those timed here. For a metal complex that any cycle doses, a whole silane, H2, O2, O3 and N2O, that is only among the forms in which it lands from the gas. Free molecules and solids were relaxed in rev-vdW-DF2 too, in cells and meshes of their own, and each method has one cutoff for them and the slab. Atoms count as bonded within 1.22 times the sum of their covalent radii plus 0.1 Å, and hollows of different stacking aren't told apart.", "search": "The learned potential PET-MAD began 18 scans and 40 guesses with the bonds half made, and refined the lowest, which it also tried at 24 other places. Another learned potential climbed from 32 copies of the lowest tops. DFT tried 3 of the lowest paths, and a lower one may exist. Moves between sites and conformers are taken to be faster than the step. One calculator jumped between all these structures, which is the likely cause of any warning on its trajectory's energy.", "known_errors": ["Against 15 barriers of small molecules on Ru, Rh, Ir and NiAl, derived from measurements (three are those of functionals that match molecular beams, one of them RPBE), the mean absolute error was 0.41 eV (46% of the mean size) in rev-vdW-DF2, 0.50 (55%) in r²SCAN+rVV10, 0.35 (39%) in optB88-vdW and 0.16 (18%) in RPBE. On average rev-vdW-DF2 put the 7 from the gas 0.56 eV (77%) too low, the 5 splittings on the surface 0.29 eV (31%) too low and the 3 recombinations 0.28 eV (22%) too high. In rev-vdW-DF2, 29 differences between them of over 0.2 eV (0.87 on average) were 58% off, and 86% had the right sign. So rev-vdW-DF2 missed our pass mark (0.2 eV and 25%, with differences under 50% off and 85% right in sign). RPBE met it. Trends between faces are barely tested. No measured case had a halogen, a precursor or a large ligand, or was on Mo or a silicide.", "A random 162 steps were searched again on PET-MAD alone, about three times as hard and from another seed. In rev-vdW-DF2 its top was over 0.1 eV lower (about 14% of a typical barrier) in 24, and that much higher in 11. Only 10 of the lower ones were converged saddles that lead to the products, and those were at most 0.5 eV lower.", "As a test of the program alone, VASP made r²SCAN+rVV10 single points on the same structures for 1099 steps of smaller fragments without spin. Its barriers differed from our DFT code's by a mean 0.004 eV (0.6% of their mean size), and by at most 0.03."], "outcome": "The top is a saddle that was converged on DFT's forces, with a negative curvature along its mode. DFT relaxations from its two sides gave the structures before and after it. Those could stop at 0.05 eV/Å, so either may be a shelf and no true minimum.", "top_above_the_reactants_eV": {"rev-vdW-DF2": 0.08, "r²SCAN+rVV10": 0.08, "optB88-vdW": 0.09, "RPBE": 0.09, "range": "0.01 eV, of values near zero (0.01 eV without RPBE)"}, "top_above_the_free_molecule_eV": {"rev-vdW-DF2": -3.2, "r²SCAN+rVV10": -3.69, "optB88-vdW": -3.02, "RPBE": -1.96, "range": "1.73 eV, 58% of their mean size (0.67 eV without RPBE)", "signs": "agree"}, "reaction_energy_eV": {"rev-vdW-DF2": -0.25, "r²SCAN+rVV10": -0.3, "optB88-vdW": -0.24, "RPBE": -0.28, "range": "0.06 eV, 22% of their mean size (0.06 eV without RPBE)", "signs": "agree"}, "rates": {"about": "By transition-state theory, at kT/h over the highest in free energy of the top and the two sides, with no tunnelling, diffusion or count of equivalent paths. Where two fragments meet, a constant is per site, and is to be multiplied by both coverages. The adsorbate's atoms vibrate harmonically on a rigid slab, with imaginary modes and those under 50 cm⁻¹ raised to that, which understates the entropy of what is loosely bound.", "°C": [200, 300, 400], "forward": {"rev-vdW-DF2_zero_point_change_to_the_top_eV": -0.05, "rev-vdW-DF2_prefactor_over_the_top_at_300_°C_per_s": "8.7e+12", "log10_rate_constant_per_s": {"rev-vdW-DF2": [12.6, 12.7, 12.8], "r²SCAN+rVV10": [12.6, 12.7, 12.8], "optB88-vdW": [12.5, 12.6, 12.7], "RPBE": [12.5, 12.6, 12.7], "range": [0.1, 0.1, 0.1], "range_without_RPBE": [0.1, 0.1, 0.1]}}, "backward": {"rev-vdW-DF2_zero_point_change_to_the_top_eV": -0.01, "rev-vdW-DF2_prefactor_over_the_top_at_300_°C_per_s": "7.6e+12", "log10_rate_constant_per_s": {"rev-vdW-DF2": [9.5, 10.1, 10.6], "r²SCAN+rVV10": [8.9, 9.7, 10.2], "optB88-vdW": [9.5, 10.1, 10.6], "RPBE": [9.0, 9.8, 10.3], "range": [0.6, 0.4, 0.4], "range_without_RPBE": [0.6, 0.4, 0.4]}}, "from_the_gas": {"about": "Of an ideal gas that is trapped at every collision, and then either leaves or takes this step, on 15 sites a nm².", "collisions_per_site_and_s_at_10_Pa": [9300.0, 8500.0, 7800.0], "log10_chance_per_collision": {"rev-vdW-DF2": [0.0, 0.0, 0.0], "r²SCAN+rVV10": [0.0, 0.0, 0.0], "optB88-vdW": [0.0, 0.0, 0.0], "RPBE": [0.0, 0.0, 0.0], "range": [0.0, 0.0, 0.0], "range_without_RPBE": [0.0, 0.0, 0.0]}}}, "in_rev-vdW-DF2": {"apart": {"SiH3N(CH3)2*": "N to 1 W; Si to 3 W; H to 1 W (×2)", "SiH2N(CH3)2*": "N to 1 W; Si to 3 W; H to 1 W", "H*": "H to 3 W"}, "along_the_path": {"before": {"eV_against_the_top_on_the_structures_mesh": -0.08, "parting_Si10–H13_Å": 1.73, "bonded": "N to 1 W; Si to 3 W; H to 1 W (×2)"}, "top": {"eV_against_the_top_on_the_structures_mesh": 0.0, "parting_Si10–H13_Å": 2.05, "bonded": "N to 1 W; Si to 3 W; H to 1 W (×2)"}, "after": {"eV_against_the_top_on_the_structures_mesh": -0.33, "parting_Si10–H13_Å": 3.26, "bonded": "N to 1 W; Si to 3 W; H to 1 W; H to 3 W"}}, "at_the_top": {"bonds_to_the_slab_Å": {"N5–W(s)": [2.3], "Si10–W(s)": [2.51, 2.61, 2.81], "H12–W(s)": [1.86], "H13–W(s)": [1.79]}, "own_bonds_Å": {"C1–N5": 1.48, "N5–C6": 1.48, "N5–Si10": 1.86, "Si10–H11": 1.5, "Si10–H12": 1.69}, "bader_charge_e": -0.65, "bader_charges_e": {"C1": 0.29, "N5": -1.35, "C6": 0.29, "Si10": 1.62}, "work_function_eV": {"clean": 5.02, "with_it": 4.32}, "d_band_centre_of_the_bonded_atoms_when_clean_eV": 0.0, "largest_move_of_a_slab_atom_Å": 0.14, "wavenumbers_cm-1": "541i 100 111 157 194 227 243 267 320 339 376 447 529 539 551 631 742 897 1000 1069 1090 1127 1190 1216 1373 1401 1406 1423 1428 1439 1507 1718 2075 2887 2893 2954 2955 2988 3009", "structure_Å": "C1 0.00 0.00 3.10; H2 0.83 -0.72 3.07; H3 -0.88 -0.46 2.62; H4 -0.24 0.22 4.15; N5 0.39 1.24 2.39; C6 1.53 1.82 3.15; H7 2.38 1.12 3.11; H8 1.85 2.78 2.72; H9 1.24 1.98 4.20; Si10 -1.02 2.40 2.02; H11 -1.47 2.87 3.37; H12 -2.18 1.19 1.90; H13 0.45 3.77 1.65; W(s) 0.59 1.13 0.10; W(s) -2.23 1.20 0.04; W(s) -0.37 3.83 0.06"}}, "doubts": ["Some of these results are doubtful; see the notes after them."], "notes_on_the_results": {"doubts": ["On PET-MAD the molecule broke as it landed in 42 of 112 tries, so it probably also has a faster way to split than this one."]}, "run_times": ["a search for a fragment's poses with the learned potential PET-MAD (77 atoms): 830 s on 16 vCPUs (Intel Xeon).", "a search for a step's saddles with the learned potential PET-MAD (77 atoms): 852 s on 16 vCPUs (Intel Xeon).", "rev-vdW-DF2 search for a saddle and its ends in our DFT code, with the learned potential PET-MAD choosing the steps (77 atoms): 1,186 s on 16 vCPUs (AMD EPYC).", "rev-vdW-DF2 relaxation of a slab in our DFT code (64 atoms): 78 s on 16 vCPUs (Intel Xeon).", "rev-vdW-DF2 single point on a slab in our DFT code, with a search for lower electronic states, 3 runs (64 to 77 atoms): 122 to 322 s each on 16 vCPUs (AMD EPYC, Intel Xeon).", "r²SCAN+rVV10 single point on a slab in our DFT code, with a search for lower electronic states, 2 runs (64 to 77 atoms): 151 to 486 s each on 16 vCPUs (AMD EPYC, Intel Xeon).", "optB88-vdW single point on a slab in our DFT code, with a search for lower electronic states, 2 runs (64 to 77 atoms): 45 to 71 s each on 16 vCPUs (AMD EPYC, Intel Xeon).", "RPBE single point on a slab in our DFT code, with a search for lower electronic states, 2 runs (64 to 77 atoms): 29 to 91 s each on 16 vCPUs (AMD EPYC, Intel Xeon).", "searches for saddles and their ends with a learned potential, and not DFT (77 atoms): 16 s on one shared H100.", "rev-vdW-DF2 force constants of an adsorbate by finite differences in our DFT code, 3 runs (77 atoms): 883 to 1,763 s each on 16 vCPUs (AMD EPYC, Intel Xeon)."]}